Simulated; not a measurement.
{"formula": "KGaSnSe4", "space_group": "I222", "property": "relaxed structure and ground state", "method": {"name": "vdW-DF3-opt2", "program": "VASP 6.6.1", "in_general": "The crystal is relaxed with density functional theory in VASP, a plane-wave PAW code, using vdW-DF3-opt2, a nonlocal van der Waals functional, with spin. DFT starts from a learned potential's guess (PET-MAD or PET-OMat) where that lies near the starting structure, and from the starting structure too where the guess goes far. A few collinear magnetic orders are tried wherever a moment survives, and the relaxation keeps the starting symmetry unless such an order lowers it. All this is at 0 K, for perfectly ordered crystals, without zero-point energy, spin–orbit coupling or a Hubbard U. VASP gives the energies, forces and stresses, and our own optimiser moves the atoms and the cell, with the stress corrected for the finite cutoff.", "caveats": ["The real crystal is tetragonal, of the TlSe type, with Ga and Sn mixed on one site and half its K sites empty. This is an ordered model of it, in I222."]}, "values": {"volume_Å3_per_atom": 30.29, "density_g_per_cm3": 4.26, "formation_energy_eV_per_atom": -0.67, "band_gap_eV": 1.39, "least_direct_gap_eV": 1.39, "magnetic_order": "none"}, "structure": {"cell": {"a": 6.471, "b": 8.094, "c": 8.095}, "sites": [["K", "2a", 0, 0, 0], ["Ga", "2c", 0, 0, 0.5], ["Sn", "2d", 0, 0.5, 0], ["Se", "8k", 0.2368, 0.1708, 0.6645]], "relaxed_in": "vdW-DF3-opt2", "starting_structure": "a guess, made by ordering the partly filled sites of an entry of the Crystallography Open Database", "before_relaxation": {"space_group": "I222", "cell": {"a": 6.403, "b": 8.186, "c": 8.186}, "sites": [["K", "2a", 0, 0, 0], ["Ga", "2c", 0, 0, 0.5], ["Sn", "2d", 0, 0.5, 0], ["Se", "8k", 0.235, 0.1625, 0.6625]]}}, "notes_on_the_results": {"notes": ["Relaxed KGaSnSe₄: space group I222, 7 atoms in the primitive cell, 30.29 Å³ per atom, 4.26 g/cm³", "Neighbours: K has 8 Se (4 at 3.41 and 4 at 3.43 Å). Ga has 4 Se at 2.46 Å [GaSe₄ tetrahedron, angles 103 to 114°]. Sn has 4 Se at 2.57 Å [SnSe₄ tetrahedron, angles 97 to 117°]. Se has 1 Ga at 2.46 Å, 1 Sn at 2.57 Å (Ga–Se–Sn 80°) and 2 K at 3.41 and 3.43 Å. The shortest Ga–Sn distance is 3.24 Å.", "Formation energy: −0.670 eV per atom, from bcc K (space group Im-3m), α-Ga (space group Cmce), white Sn (space group I4_1/amd; vdW-DF3-opt2 puts this form 13 meV per atom lower than grey Sn) and trigonal Se (space group P3_121).", "Magnetism: no moments survive from a start with parallel spins.", "Band gap (vdW-DF3-opt2): 1.39 eV, direct, at the zone-boundary point k = (0, 0, 1). Here k is in the reciprocal axes of the conventional cell."]}, "run_times": {"this_calculation": ["The learned potential PET-MAD, first guess at the structure, which DFT may not use (7 atoms): 12 s on 4 vCPUs (AMD EPYC).", "VASP, vdW-DF3-opt2 single point, 2 runs (7 atoms): 44 s (96 k-points) and 74 s (3×3×3 k-mesh, spin-polarised, light settings) on 16 vCPUs (AMD EPYC).", "The learned potential PET-OMat, finite-difference Hessian to precondition DFT's relaxation (7 atoms): 12 s on 4 vCPUs (AMD EPYC).", "VASP, vdW-DF3-opt2 relaxation (7 atoms, 3×3×3 k-mesh, 4 steps): 2.5 min on 16 vCPUs (AMD EPYC).", "VASP, vdW-DF3-opt2 single point with band energies (7 atoms, 45 k-points, bands at 65 k-points): 63 s on 16 vCPUs (AMD EPYC).", "Together these used 90 vCPU-minutes."]}}